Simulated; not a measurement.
{"formula": "Mg2InTi3S8", "space_group": "R-3m", "property": "relaxed structure and formation energy", "method": {"name": "r²SCAN", "program": "dft", "known_error": "On compounds other than oxides and halides in our tests, it missed measured formation enthalpies by 0.06 eV per atom and volumes by 1.6% on average. Its competing phases and elements may have used any of our builds. Put on one zero, their energies agreed within 0.13 meV per atom in nine of ten, but about one magnetic run in fifty ended in another state."}, "notes": ["A learned potential took the relaxation's first steps, and DFT finished it. No distortion of lower symmetry was looked for, except any that an order of spins or orbitals brings, so the crystal may be unstable against one.", "The hull is built from a list of measured and predicted phases of these elements, in the same method. Most of those were relaxed by a learned potential and then loosely by DFT, which in a few left the potential's cell as it was.", "In our tests the cohesive energies of 22 transition metals missed by 0.4 eV per atom on average, and a compound carries its elements' errors in proportion.", "A label such as S1 counts that element's sites, in the structure's order.", "Our list of phases has no other structure of this formula, so none was compared.", "The relaxed crystal is itself among the listed phases, one from the Materials Project.", "r²SCAN can give a metal moments that are too large, or that the real one lacks, and can choose the wrong order."], "caution": "Some of these results are doubtful; see the notes after them.", "structure": {"cell": {"a": 7.337, "c": 18.586}, "sites": [["Mg", "6c", 0, 0, 0.373], ["In", "3a", 0, 0, 0], ["Ti", "9d", 0.5, 0, 0.5], ["S", "6c", 0, 0, 0.2407], ["S", "18h", 0.1577, 0.8423, 0.0907]], "relaxed_in": "r²SCAN", "before_relaxation": {"source": "a calculated one from the Materials Project", "space_group": "R-3m", "cell": {"a": 7.274, "c": 18.816}, "sites": [["Mg", "6c", 0, 0, 0.3727], ["In", "3a", 0, 0, 0], ["Ti", "9d", 0.5, 0, 0.5], ["S", "6c", 0, 0, 0.2411], ["S", "18h", 0.1576, 0.8424, 0.0921]]}}, "values": {"formation_energy_eV_per_atom": -1.43, "energy_above_hull_meV_per_atom": 70, "cohesive_energy_eV_per_atom": 4.54, "band_gap_eV": 0.0, "states_at_fermi_level_per_eV_per_atom": 0.13, "unenhanced_sommerfeld_coefficient_mJ_per_K2_per_mol_of_atoms": 0.3, "density_g_per_cm3": 3.24, "volume_Å3_per_atom": 20.63, "magnetic_order": "antiferromagnetic", "kind_of_order_is_decided_in_this_method": false, "net_moment_μB_per_formula_unit": 0.0, "dimensions_of_bonding": 3, "is_polar": false, "nearest_neighbours_Å": {"Mg–S": 2.42, "Ti–S": 2.5, "In–S": 2.62}, "neighbours": {"Mg": "4 S (3 at 2.42 and 1 at 2.46 Å) [MgS₄ tetrahedron, angles 106 to 113°]", "In": "6 S at 2.62 Å [InS₆ octahedron, angles 83 to 97°]", "Ti": "6 S (4 at 2.50 and 2 at 2.53 Å) [TiS₆ octahedron, angles 86 to 94°]", "S1": "1 Mg at 2.46 Å and 3 Ti at 2.53 Å", "S2": "1 Mg at 2.42 Å, 2 Ti at 2.50 Å and 1 In at 2.62 Å"}, "shortest_distances_of_other_pairs_Å": {"Ti–Ti": 3.67, "In–Ti": 3.75}, "lowest_mixture_of_other_formulas": [{"formula": "Ti2S3", "space_group": "Cc", "share_of_atoms": 0.536, "formation_energy_eV_per_atom": -1.641, "structure_is_by_analogy": true}, {"formula": "MgIn2S4", "space_group": "Fd-3m", "share_of_atoms": 0.25, "formation_energy_eV_per_atom": -1.046, "structure_is_from": "the Materials Project"}, {"formula": "MgS", "space_group": "Fm-3m", "share_of_atoms": 0.214, "formation_energy_eV_per_atom": -1.677, "structure_is_from": "the Materials Project"}], "energy_above_that_mixture_meV_per_atom": 70}, "notes_on_the_results": {"notes": ["The states at the Fermi level are averaged over about 0.1 eV. Its bands overlap so little that this average may be what gives it most of them, so they and the Sommerfeld coefficient are only rough.", "Through its 4 S, Mg shares corners with 3 In and 9 Ti. Through its 6 S, In shares edges with 6 Ti, and corners with 6 Mg. Through its 6 S, Ti shares edges with 2 In and 4 Ti, and corners with 6 Mg.", "The formation energy is relative to hcp Mg, tetragonal In, ω-Ti (lower in r²SCAN than its usual form) and orthorhombic S₈.", "The magnetic order is undecided, since the lowest states are too close to rank with confidence.", "In its magnetic order, a distortion strains the crystal by up to 0.6% and shifts atoms by up to 0.06 Å, which is averaged out in the structure that is given. Before that averaging, 2/3 of Ti has 6 S (2 at 2.49, 2 at 2.51 and 2 at 2.53 Å) and 1/3 has 6 S (4 at 2.50 and 2 at 2.51 Å).", "Any gap is under 0.05 eV, as the valence and conduction bands touch or nearly do.", "Its bands, in r²SCAN, touch or overlap only slightly, and that functional can close a real gap."]}, "run_times": {"relaxation_and_ground_state": ["The learned potential PET-MAD, first guess at the structure, which DFT may not use (14 atoms): 14 s on 4 vCPUs (AMD EPYC).", "r²SCAN single point, 2 runs (14 atoms): 14 s (50 k-points, spin-polarised) and 14 s (196 k-points, light settings) on 4 vCPUs (AMD EPYC).", "r²SCAN single point, 13 runs (spin-polarised): from 10 s (14 atoms, 196 k-points, light settings) to 67 s (28 atoms, 200 k-points) on 16 vCPUs (AMD EPYC), summing to 5.9 min.", "r²SCAN relaxation, 3 runs (spin-polarised): from 21 s (14 atoms, 162 k-points, 6 steps) to 46 s (28 atoms, 64 k-points, 6 steps) on 16 vCPUs (AMD EPYC), summing to 1.7 min.", "r²SCAN single point with band energies, 2 runs (28 atoms, 200 k-points, spin-polarised): 62 s (bands at 21 k-points) and 2.6 min (bands at 149 k-points) on 16 vCPUs (AMD EPYC).", "Together these used 3.0 vCPU-hours."]}}